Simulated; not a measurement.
{"formula": "Mg2PH", "space_group": "R-3m", "property": "band gap", "method": {"name": "HSE06, without phonons or spin–orbit coupling, but for the values that name the coupling", "program": "dft", "known_error": "In our tests on 150 semiconductors to which it gave 1 to 4 eV, HSE06 missed the measured gap by 0.3 eV on average, and was up to about 1 eV too narrow in ionic ones."}, "notes": ["Coordinates of k are in the reciprocal axes of the conventional cell."], "values": {"band_gap_eV": 2.68, "gap_type": "indirect", "valence_top_at": "Γ", "conduction_bottom_at": "zone-boundary point k = (0.5, 0, 0.5)", "least_direct_gap_eV": 3.58, "least_direct_gap_at": "zone-boundary point k = (0.5, 0, 0.5)", "band_gap_with_spin_orbit_eV": 2.66}, "structure": {"cell": {"a": 4.006, "c": 17.608}, "sites": [["Mg", "6c", 0, 0, 0.3979], ["P", "3a", 0, 0, 0], ["H", "3b", 0, 0, 0.5]], "relaxed_in": "r²SCAN", "starting_structure": "a calculated one from the Alexandria database"}, "ground_state": {"method": "r²SCAN", "program": "dft", "energy_above_hull_meV_per_atom": 66, "band_gap_eV": 2.3, "magnetic_order": "none"}, "notes_on_the_results": {"notes": ["The gap with spin–orbit coupling is HSE06's, less the 0.02 eV that the coupling takes from the gap in r²SCAN on this structure."]}, "run_times": {"this_property": ["HSE06 single point with band energies (4 atoms, 108 k-points, bands at 2 k-points): 8 s on 16 vCPUs (Intel Xeon).", "r²SCAN+SOC single point with band energies (4 atoms, 108 k-points, with a search for the band edges over many further k-points): 9 s on 4 vCPUs (Intel Xeon).", "Together these used 2.7 vCPU-minutes.", "Of these, the runs added for a study of the band edges with spin–orbit coupling (methods run: r²SCAN+SOC) used 36 vCPU-seconds.", "A calculation may also rest on runs that weren't added for it."]}}